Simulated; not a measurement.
{"formula": "Na2SrZn2S4", "space_group": "C2/m", "property": "refractive index and optical absorption", "method": {"name": "r²SCAN by independent particles, moved to HSE06's gap, without excitons, local fields, phonons or spin–orbit coupling", "program": "dft", "known_error": "In our tests on 54 crystals with direct gaps over 1.2 eV, it missed the refractive index measured below the gap by 3% on average, while Abbe numbers were about a quarter too high, and absorption near the edge was often only half the measured."}, "notes": ["The onsets share the error of HSE06's gap. In our tests on 150 semiconductors to which it gave 1 to 4 eV, HSE06 missed the measured gap by 0.3 eV on average, and was up to about 1 eV too narrow in ionic ones.", "The remaining notes are on the crystal's structure and ground state.", "The gap in r²SCAN is typically 20 to 30% too narrow, by our tests."], "structure": {"cell": {"a": 13.469, "b": 4.006, "c": 10.335, "beta": 130.65}, "sites": [["Na", "4i", 0.1664, 0, 0.7858], ["Sr", "2a", 0, 0, 0], ["Zn", "4i", 0.3507, 0, 0.6431], ["S", "4i", 0.2573, 0, 0.356], ["S", "4i", 0.4296, 0, 0.1345]], "relaxed_in": "r²SCAN", "starting_structure": "a calculated one from the Alexandria database"}, "values": {"refractive_index_at_long_wavelengths": 2.06, "electronic_permittivity": 4.22, "refractive_index_at_589_nm": 2.13, "refractive_index_at_589_nm_by_polarisation": {"at 18° from a": 2.08, "along b": 2.14, "at 59° from c": 2.18}, "birefringence_at_long_wavelengths": 0.088, "birefringence_at_589_nm": 0.098, "abbe_number": 18, "onset_of_direct_absorption_at_1_per_μm_eV": 3.54, "onset_above_band_gap_eV": 0.24, "onset_of_direct_absorption_at_10_per_μm_eV": 4.38, "direct_absorption_at_589_nm_per_μm": 0, "efficiency_of_an_ideal_solar_cell_0.5_μm_thick_by_direct_absorption_percent": 1.3}, "ground_state": {"method": "r²SCAN", "program": "dft", "energy_above_hull_meV_per_atom": 45, "magnetic_order": "none"}, "notes_on_the_results": {"notes": ["Every transition is moved up by 0.55 eV, which makes the least direct gap 3.33 eV, as in HSE06. The band gap in HSE06 is 3.31 eV, and without phonons nothing is absorbed between the two.", "The transition across r²SCAN's least direct gap, at Γ, is allowed: its Kane energy 2|p|²/m is 1.15 eV, as a mean over polarisations.", "Some polarisation reaches 1 per μm at 3.37 eV, and at 3.79 eV all of them do, a spread of 0.42 eV. The first polarisation lies along b and the last at 56° from c, 90° apart.", "Up to 10 eV, the mean ε₂, smoothed by 0.1 eV, has peaks of 7.0 at 6.9 eV and 6.2 at 8.4 eV."]}, "run_times": {"this_property": ["HSE06 single point with band energies (9 atoms, 60 k-points, bands at 3 k-points): 18 s on 16 vCPUs (Intel Xeon).", "r²SCAN single point with independent-particle optics (9 atoms, 81 k-points, 83 bands, k·p interpolation between the k-points): 73 s on 4 vCPUs (Intel Xeon).", "r²SCAN single point with independent-particle optics (9 atoms, 81 k-points, 1 k-point for the optics, 24 empty bands): 19 s on 4 vCPUs (Intel Xeon).", "Together these used 11 vCPU-minutes."]}}